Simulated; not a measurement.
{"material": "amorphous SiO₂/largely crystalline HfO₂ with an oxide layer of 75% Ta and 25% Cs", "family": "dipole layers between amorphous silica and largely crystalline hafnia", "design": {"dopant": "Ta", "codopant": "Cs", "share": 25}, "added_cations_1e14_per_cm2": {"Cs": 1.81, "Ta": 5.44}, "method": "Learned potentials made this structure. NEP89 quenched the two films, and PET-MAD relaxed them, and then, with every mass set to 25 u, melted the middle of the stack at 5000 K, held it at 3200 K for 4.5 ps, cooled it to 1400 K in 9 ps and then to 100 K, and relaxed it. r²SCAN at 500 eV (PAW, Γ point, dipole correction) then relaxed it for up to 12 steps, towards 0.12 eV/Å. Atoms tagged 0 stayed where the potentials put them, and those tagged 2 moved as one body. The undoped stacks' and crystalline oxides' values were calculated beforehand in the DFT code, with the same PAW files. A threshold shift is the vacuum step of a blank, which is the same stack with a layer of HfO₂, less this stack's.", "check_against_measurements": "This method missed its check: for six elements, differences between mean shifts were 0.32 V off, where 0.25 was allowed and predicting no change gives 0.44. That supports a large change's direction, and not its size. The other quantities are unchecked. No measured shift was compared for Cs.", "limits": "There is no silicon channel, gate metal or fixed charge, and the layer was put at the interface by hand. The potentials have no explicit long-range electrostatics. PET-MAD's energies favour large dipoles more than r²SCAN's do, so it probably exaggerates differences between layers. The slab's free faces can set its gap. The melt's height is fixed by an assumed volume for each oxide, which the added thickness mostly repeats.", "note": "This is one small glass. Its step scatters from glass to glass by 0.6 to 1.2 V, depending on the layer, so only the mean of many is a prediction. A state's shares are as the DFT code divides it among the atoms, and another division would give other shares.", "zero_of_the_shifts": "The blank only adds HfO₂ to HfO₂, which should shift nothing, yet its vacuum step lies 0.26 ± 0.05 V from that of the stack with no layer, for an unknown cause. So the zero of these shifts is unsure by about that much, and those from the blank were mostly more negative than the measured ones.", "threshold_shift_of_all_cells_V": {"mean": -0.837, "standard_error": 0.093, "cells": 128, "mean_from_the_stack_with_no_layer": -0.572}, "r2SCAN": {"vacuum_step_hafnia_less_silica_eV": 0.145, "slab_gap_eV": 3.993, "highest_filled_state_shares": {"O": 0.95, "Si": 0.0, "Hf": 0.04, "Ta": 0.0, "Cs": 0.0}, "lowest_empty_state_shares": {"O": 0.35, "Si": 0.0, "Hf": 0.12, "Ta": 0.53, "Cs": 0.0}, "threshold_shift_V": -0.941, "largest_force_left_eV_per_angstrom": 0.065, "dopants": {"Cs": {"effective_coordination_number": 7.41, "oxygen_bond_angstrom": 3.189, "share_of_its_oxygens_on_Si": 0.4, "share_of_its_oxygens_on_Hf": 0.47}, "Ta": {"effective_coordination_number": 5.35, "oxygen_bond_angstrom": 1.967, "share_of_its_oxygens_on_Si": 0.08, "share_of_its_oxygens_on_Hf": 0.73}}, "Si_O_Si_bridges": 47, "oxygens_on_one_Si": 2, "O_O_bonds": 0}, "structure_from_the_learned_potentials": {"cell_angstrom": [10.5, 10.5, 30.0], "elements": "O Si O O Si O O O Si O O O Si Si O O Si O O Si Si Si O O O O O O O Si Si O O Si O Si Si O Si O O O O O O O Si O O Si O Si O Si O Si O O O Si O O O Si O O Si Si O O O O O O Hf O O Hf O Hf O Hf O O Hf O O O O O O Hf O O Hf Hf O O Hf O Hf O O O O O O Hf Hf Hf O Hf O Hf Hf O Hf O O O O Hf O O O Hf Hf O O Hf O O O Hf O O Hf O O O Hf O O O O O Ta Ta O O O O O Cs Ta O O O Ta O Ta O O Cs O O Ta O", "tags": "111010011110011110000000011011011100110100001000111110100110100100001011222122221211212122112121111122112111112221121122112212211222121112221221111111111111111111111111", "positions_angstrom": [[0.459, 8.746, 12.249], [9.775, 9.806, 11.991], [6.003, 6.211, 9.178], [5.727, 4.44, 7.404], [2.92, 8.099, 11.088], [9.86, 3.636, 6.004], [4.069, 10.345, 7.743], [7.762, 7.886, 10.71], [0.764, 1.85, 11.91], [6.805, 3.829, 9.754], [6.662, 7.666, 13.285], [3.89, 1.062, 5.401], [5.192, 7.603, 6.189], [6.097, 0.888, 11.045], [0.844, 5.054, 10.172], [3.247, 5.695, 9.164], [1.691, 6.158, 9.315], [2.062, 2.992, 5.753], [9.553, 6.292, 6.162], [6.739, 4.906, 8.562], [4.602, 10.347, 6.198], [10.162, 10.208, 6.63], [0.714, 2.523, 7.941], [4.682, 3.587, 5.316], [3.867, 2.398, 7.659], [8.498, 9.362, 12.843], [2.245, 1.441, 12.394], [0.279, 1.008, 5.833], [8.9, 2.272, 9.26], [8.528, 8.689, 9.49], [3.622, 2.554, 6.04], [1.74, 7.636, 10.036], [4.769, 1.248, 11.927], [7.233, 8.609, 12.115], [6.201, 0.14, 6.365], [4.479, 6.776, 9.032], [0.933, 7.33, 12.872], [0.633, 1.594, 10.339], [4.22, 1.172, 8.685], [3.136, 1.159, 9.879], [7.399, 4.626, 5.428], [4.439, 8.884, 5.491], [8.222, 4.952, 7.875], [5.248, 6.187, 5.394], [5.663, 1.105, 9.473], [1.017, 6.368, 7.87], [5.783, 4.693, 5.812], [9.318, 7.638, 8.498], [0.052, 6.017, 12.431], [10.473, 4.687, 11.494], [3.063, 9.638, 11.53], [3.325, 0.727, 11.427], [10.211, 0.787, 12.562], [8.778, 4.847, 6.329], [6.367, 9.861, 11.496], [7.301, 9.563, 6.868], [8.658, 9.953, 6.089], [0.558, 3.398, 12.323], [2.503, 7.241, 12.429], [10.303, 7.266, 7.254], [7.358, 1.89, 11.362], [10.142, 0.188, 8.184], [4.367, 7.405, 7.559], [8.04, 3.033, 10.395], [7.586, 9.566, 8.471], [0.325, 8.695, 6.6], [10.347, 1.604, 8.952], [0.586, 2.57, 6.325], [8.967, 4.149, 11.16], [6.732, 8.081, 6.466], [9.424, 9.746, 10.401], [4.308, 7.753, 10.324], [8.754, 9.428, 22.669], [5.255, 6.706, 22.868], [1.756, 8.18, 24.254], [5.312, 5.196, 18.865], [3.497, 1.784, 24.678], [0.002, 0.343, 23.148], [5.248, 4.176, 22.672], [0.002, 5.592, 23.155], [7.026, 2.856, 20.398], [5.257, 8.179, 24.259], [3.447, 5.276, 20.849], [1.893, 7.801, 19.52], [7.003, 0.342, 23.155], [4.936, 7.442, 20.091], [7.001, 1.781, 24.683], [6.878, 5.317, 20.976], [0.005, 9.475, 24.621], [1.753, 6.705, 22.866], [1.533, 5.261, 18.874], [8.754, 4.028, 20.369], [1.752, 1.456, 22.862], [0.641, 2.579, 16.983], [8.749, 2.928, 24.259], [1.532, 9.486, 20.58], [3.502, 10.317, 20.861], [10.387, 8.16, 20.887], [6.923, 1.951, 18.485], [0.72, 7.516, 14.461], [1.749, 2.927, 24.256], [7.008, 9.475, 24.631], [0.702, 4.904, 15.669], [7.053, 0.07, 21.143], [3.505, 7.036, 24.678], [2.434, 2.911, 18.748], [0.05, 2.858, 20.25], [5.231, 3.924, 20.534], [10.387, 1.626, 18.517], [3.437, 6.61, 19.024], [0.002, 1.781, 24.679], [3.503, 5.592, 23.153], [8.754, 6.706, 22.867], [2.048, 4.069, 17.077], [1.786, 3.931, 20.503], [8.752, 1.458, 22.866], [10.485, 6.774, 19.425], [0.071, 6.993, 17.335], [3.507, 9.478, 24.63], [0.006, 7.033, 24.682], [8.734, 2.94, 18.51], [8.754, 9.491, 20.582], [5.26, 9.426, 22.673], [5.253, 1.454, 22.869], [7.281, 8.051, 20.769], [8.756, 8.179, 24.256], [7.002, 5.591, 23.156], [0.05, 5.327, 20.999], [3.849, 0.6, 17.349], [3.502, 0.342, 23.152], [6.993, 4.224, 24.633], [1.759, 9.427, 22.669], [8.534, 0.455, 19.054], [5.249, 2.93, 24.258], [6.924, 0.389, 16.988], [10.448, 0.175, 21.039], [5.578, 9.287, 20.605], [8.744, 4.178, 22.675], [7.007, 7.032, 24.684], [1.75, 4.176, 22.672], [6.822, 6.699, 19.275], [10.495, 4.224, 24.629], [3.498, 4.227, 24.63], [3.485, 2.566, 20.896], [8.279, 8.365, 15.962], [5.327, 0.249, 19.192], [6.757, 7.147, 15.284], [10.195, 6.434, 15.666], [8.457, 5.987, 15.081], [6.512, 3.389, 17.003], [6.568, 6.447, 17.142], [8.684, 5.708, 19.189], [3.928, 8.379, 17.919], [8.704, 2.773, 15.015], [5.122, 9.631, 17.342], [9.108, 8.431, 18.77], [3.468, 5.748, 17.216], [4.994, 2.632, 18.916], [5.216, 4.732, 16.759], [3.786, 3.542, 16.228], [8.409, 9.615, 17.389], [6.586, 8.767, 18.419], [5.6, 8.658, 15.723], [1.839, 10.489, 15.347], [9.896, 0.142, 16.96], [5.624, 5.574, 15.072], [3.548, 1.303, 19.287], [1.686, 0.455, 19.102]]}, "structure_after_r2SCAN": {"cell_angstrom": [10.5, 10.5, 30.0], "elements": "O Si O O Si O O O Si O O O Si Si O O Si O O Si Si Si O O O O O O O Si Si O O Si O Si Si O Si O O O O O O O Si O O Si O Si O Si O Si O O O Si O O O Si O O Si Si O O O O O O Hf O O Hf O Hf O Hf O O Hf O O O O O O Hf O O Hf Hf O O Hf O Hf O O O O O O Hf Hf Hf O Hf O Hf Hf O Hf O O O O Hf O O O Hf Hf O O Hf O O O Hf O O Hf O O O Hf O O O O O Ta Ta O O O O O Cs Ta O O O Ta O Ta O O Cs O O Ta O", "tags": "111010011110011110000000011011011100110100001000111110100110100100001011222122221211212122112121111122112111112221121122112212211222121112221221111111111111111111111111", "positions_angstrom": [[0.44, 8.748, 12.205], [9.728, 9.782, 11.979], [6.005, 6.215, 9.162], [5.727, 4.44, 7.404], [2.908, 8.078, 11.097], [9.86, 3.636, 6.004], [4.069, 10.345, 7.743], [7.756, 7.848, 10.653], [0.746, 1.825, 11.908], [6.799, 3.825, 9.742], [6.492, 7.611, 13.091], [3.89, 1.062, 5.401], [5.192, 7.603, 6.189], [6.096, 0.889, 11.011], [0.865, 5.017, 10.14], [3.256, 5.684, 9.141], [1.702, 6.14, 9.307], [2.062, 2.992, 5.753], [9.553, 6.292, 6.162], [6.739, 4.906, 8.562], [4.602, 10.347, 6.198], [10.162, 10.208, 6.63], [0.714, 2.523, 7.941], [4.682, 3.587, 5.316], [3.867, 2.398, 7.659], [8.444, 9.293, 12.799], [2.225, 1.404, 12.382], [0.279, 1.008, 5.833], [8.889, 2.259, 9.23], [8.525, 8.685, 9.481], [3.622, 2.554, 6.04], [1.742, 7.616, 10.027], [4.776, 1.222, 11.91], [7.176, 8.572, 12.03], [6.201, 0.14, 6.365], [4.479, 6.776, 9.032], [0.883, 7.321, 12.835], [0.632, 1.583, 10.332], [4.22, 1.172, 8.685], [3.138, 1.13, 9.876], [7.399, 4.626, 5.428], [4.439, 8.884, 5.491], [8.222, 4.952, 7.875], [5.248, 6.187, 5.394], [5.668, 1.146, 9.443], [1.017, 6.368, 7.87], [5.783, 4.693, 5.812], [9.318, 7.638, 8.498], [0.009, 6.018, 12.347], [10.479, 4.663, 11.457], [3.063, 9.616, 11.531], [3.324, 0.703, 11.431], [10.162, 0.773, 12.531], [8.778, 4.847, 6.329], [6.384, 9.854, 11.376], [7.301, 9.563, 6.868], [8.658, 9.953, 6.089], [0.567, 3.383, 12.289], [2.464, 7.222, 12.426], [10.303, 7.266, 7.254], [7.354, 1.888, 11.343], [10.142, 0.188, 8.184], [4.367, 7.405, 7.559], [8.035, 3.021, 10.372], [7.586, 9.566, 8.471], [0.325, 8.695, 6.6], [10.347, 1.604, 8.952], [0.586, 2.57, 6.325], [8.978, 4.129, 11.112], [6.732, 8.081, 6.466], [9.398, 9.751, 10.387], [4.299, 7.735, 10.33], [8.414, 9.287, 22.37], [4.914, 6.564, 22.57], [1.415, 8.038, 23.956], [4.965, 5.059, 18.561], [3.156, 1.642, 24.379], [-0.339, 0.202, 22.849], [4.907, 4.035, 22.373], [-0.339, 5.45, 22.856], [6.693, 2.735, 20.098], [4.916, 8.037, 23.96], [3.116, 5.138, 20.547], [1.567, 7.681, 19.231], [6.662, 0.2, 22.857], [4.609, 7.302, 19.794], [6.66, 1.64, 24.384], [6.526, 5.178, 20.679], [-0.336, 9.333, 24.323], [1.412, 6.563, 22.568], [1.208, 5.136, 18.589], [8.42, 3.892, 20.081], [1.411, 1.314, 22.564], [0.291, 2.46, 16.717], [8.408, 2.786, 23.96], [1.194, 9.361, 20.288], [3.162, 10.193, 20.559], [10.063, 8.035, 20.62], [6.578, 1.818, 18.206], [0.573, 7.468, 14.398], [1.409, 2.786, 23.957], [6.667, 9.333, 24.333], [0.367, 4.8, 15.381], [6.709, -0.065, 20.836], [3.164, 6.894, 24.379], [2.118, 2.795, 18.46], [-0.287, 2.733, 19.952], [4.886, 3.794, 20.244], [10.029, 1.498, 18.246], [3.104, 6.485, 18.724], [-0.339, 1.639, 24.38], [3.162, 5.451, 22.854], [8.413, 6.564, 22.569], [1.698, 3.949, 16.805], [1.456, 3.797, 20.216], [8.411, 1.317, 22.567], [10.163, 6.64, 19.176], [-0.287, 6.807, 17.104], [3.166, 9.336, 24.331], [-0.335, 6.891, 24.384], [8.388, 2.812, 18.206], [8.416, 9.361, 20.296], [4.919, 9.284, 22.374], [4.912, 1.313, 22.57], [6.946, 7.916, 20.476], [8.415, 8.037, 23.957], [6.661, 5.449, 22.858], [-0.274, 5.185, 20.71], [3.545, 0.468, 17.057], [3.161, 0.2, 22.854], [6.652, 4.082, 24.334], [1.418, 9.285, 22.37], [8.186, 0.339, 18.772], [4.908, 2.788, 23.959], [6.597, 0.261, 16.693], [10.112, 0.051, 20.725], [5.242, 9.148, 20.319], [8.403, 4.036, 22.376], [6.666, 6.89, 24.385], [1.409, 4.035, 22.374], [6.49, 6.554, 19.009], [10.154, 4.082, 24.33], [3.157, 4.085, 24.331], [3.142, 2.42, 20.616], [8.051, 8.187, 15.715], [4.99, 0.115, 18.902], [6.477, 6.987, 15.059], [9.876, 6.34, 15.412], [8.158, 5.844, 14.777], [6.154, 3.249, 16.717], [6.282, 6.308, 16.881], [8.356, 5.579, 18.934], [3.62, 8.239, 17.616], [8.364, 2.713, 14.802], [4.81, 9.506, 17.053], [8.799, 8.317, 18.498], [3.134, 5.622, 16.914], [4.659, 2.498, 18.639], [4.858, 4.587, 16.465], [3.433, 3.41, 15.935], [8.074, 9.482, 17.121], [6.272, 8.654, 18.135], [5.333, 8.519, 15.45], [1.504, 10.331, 15.225], [9.559, 0.014, 16.695], [5.31, 5.446, 14.791], [3.216, 1.169, 19.009], [1.356, 0.338, 18.8]]}, "run_times": ["melt and quench of 2 cells with the learned potential PET-MAD, 64 runs (168 atoms): 2,110 to 6,771 s each on 4 vCPUs (AMD EPYC, Intel Xeon).", "r²SCAN relaxation, 128 runs (168 atoms): 144 to 1,174 s each on 16 vCPUs (AMD EPYC, Intel Xeon).", "HSE06 single point, 4 runs (168 atoms): 467 to 1,101 s each on 16 vCPUs (AMD EPYC)."]}